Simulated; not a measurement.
{"formula": "Ti5CO2N2", "space_group": "R-3m", "property": "electric field gradients and quadrupole couplings", "method": {"name": "r²SCAN", "program": "dft", "known_error": "In our tests on 74 crystals, 83 quadrupole couplings of various elements lay typically 10% from the measured ones, and within 25% four times in five, though small ones can be far off."}, "notes": ["The gradients are for atoms at rest. Vzz is the tensor's principal value of largest size. A coupling is the size of eQVzz/h, for the isotope's tabulated quadrupole moment Q (Stone, IAEA, INDC(NDS)-0833, 2021). A site's number counts its element's sites in the structure's order."], "caution": "Some of these results are doubtful; see the notes after them.", "values": {"sites": {"Ti1": {"Vzz_1e21_V_per_m2": 0.17, "asymmetry": 0.0, "isotope": "49Ti", "quadrupole_coupling_size_MHz": 1.02, "highest_NQR_line_MHz": 0.219}, "Ti2": {"Vzz_1e21_V_per_m2": 1.34, "asymmetry": 0.0, "isotope": "49Ti", "quadrupole_coupling_size_MHz": 8.01, "highest_NQR_line_MHz": 1.72}, "Ti3": {"Vzz_1e21_V_per_m2": 0.43, "asymmetry": 0.0, "isotope": "49Ti", "quadrupole_coupling_size_MHz": 2.54, "highest_NQR_line_MHz": 0.544}, "C": {"Vzz_1e21_V_per_m2": 0.34, "asymmetry": 0.0}, "O": {"Vzz_1e21_V_per_m2": -0.15, "asymmetry": 0.0, "isotope": "17O", "quadrupole_coupling_size_MHz": 0.092, "highest_NQR_line_MHz": 0.028}, "N": {"Vzz_1e21_V_per_m2": 0.11, "asymmetry": 0.0, "Vzz_axis": "along c", "isotope": "14N", "quadrupole_coupling_size_MHz": 0.053, "highest_NQR_line_MHz": 0.04}}}, "structure": {"cell": {"a": 3.004, "c": 37.45}, "sites": [["Ti", "3a", 0, 0, 0], ["Ti", "6c", 0, 0, 0.1974], ["Ti", "6c", 0, 0, 0.3965], ["C", "3b", 0, 0, 0.5], ["O", "6c", 0, 0, 0.0984], ["N", "6c", 0, 0, 0.3003]], "relaxed_in": "r²SCAN", "starting_structure": "a calculated one, made by putting other elements into a structure from the Materials Project or the Crystallography Open Database and relaxing it with the learned potential PET-OMat"}, "ground_state": {"method": "r²SCAN", "program": "dft", "energy_above_hull_meV_per_atom": 45, "magnetic_order": "none", "kind_of_order_is_decided_in_this_method": false}, "notes_on_the_results": {"notes": ["At N, a coarser mesh of k-points changes the gradient by 10%.", "By Löwdin's projections, N's p orbital along the axis of Vzz holds 1.44 electrons, and the two across it 1.43 each on average. These counts move charge from anions to cations, so they compare only between sites with like neighbours, and to about 0.03 electron. In our tests an imbalance of under 0.2 electron followed the gradient poorly.", "At Ti1, Ti2, Ti3, C and O, a coarser mesh of k-points may change the gradient by up to a quarter, or by 0.04 × 10²¹ V/m² where it is small.", "The remaining notes are on the crystal's structure and ground state.", "The magnetic order is undecided, since the lowest states are too close to rank with confidence."]}, "run_times": {"this_property": ["r²SCAN single point with electric field gradients, 2 runs (10 atoms): 11 s (1,936 k-points) and 17 s (5,292 k-points) on 16 vCPUs (AMD EPYC).", "r²SCAN single point (10 atoms, 1,024 k-points): 18 s on 4 vCPUs (AMD EPYC).", "Together these used 8.7 vCPU-minutes."]}}